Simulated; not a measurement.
{"formula": "K2TeO3", "space_group": "P-3", "property": "doping limits", "method": {"name": "r²SCAN supercells of the charged native defects, at one k-point, corrected for their size, and set against HSE06's band edges", "program": "VASP 6.6.1, with our DFT code for the band edges and the permittivity, and pydefect 0.10.1 for the correction", "known_error": "Where two crystals' limits differed by 0.75 eV or more, the one with the lower value had reached the higher measured carrier density in 26 of 26 p-type pairs, mostly against three oxides, and 36 of 47 n-type ones, and in wide gaps the limits can be too hopeful by 0.7 eV or more."}, "notes": ["The limits are from vacancies of K, Te and O; the vacancy of a whole TeO₃ ion; interstitial K, Te and O; the antisites O on K, O on Te, K on O, Te on O, Te on K and K on Te. Net charges are in brackets, with any spin. With its electrons paired, each is taken at its usual charges, or, if it has none, at growing charges of both signs, up to one that is too great for it, and beyond 4 only as far as its ions' full charges lead. Unpaired electrons are tried where one of those states has a level for them. A listed state needn't be the defect's stable one anywhere in the gap, and at a high charge may include carriers that the host traps beside it. No molecular ion was calculated as an interstitial. The supercell has 72 atoms, and its images lie 10.9 Å apart. There, at one mean-value k-point, away from Γ, VASP relaxed 91 defect structures with PBEsol, and then, with r²SCAN, each defect's best at each charge that it held. A relaxation stops, often at its first step in the second functional, once it is predicted to gain under 4 meV more in the first or 8 meV in the second, and that gain is counted. One that runs out of steps may have up to 50 meV left. The size correction (after Kumagai and Oba) uses a static permittivity of 5.6 to 7.1 by axis.", "A limit is the Fermi level at which the first of these native defects costs nothing, and says nothing of whether a dopant dissolves or is shallow.", "The remaining notes are on the crystal's structure and ground state.", "The gap in r²SCAN is typically 20 to 30% too narrow, by our tests."], "caution": "Some of these results are doubtful; see the notes after them.", "values": {"host_band_gap_eV": 4.76, "p_type_limit_above_valence_band_eV": null, "n_type_limit_below_conduction_band_eV": 0.79, "growth_for_these_limits": "the best for each doping"}, "structure": {"cell": {"a": 6.293, "c": 7.045}, "sites": [["K", "1a", 0, 0, 0], ["K", "1b", 0, 0, 0.5], ["K", "2d", "1/3", "2/3", 0.1211], ["Te", "2d", "1/3", "2/3", 0.6419], ["O", "6g", 0.1058, 0.3792, 0.7635]], "relaxed_in": "r²SCAN", "starting_structure": "a measured one from the Crystallography Open Database"}, "ground_state": {"method": "r²SCAN", "program": "our DFT code", "energy_above_hull_meV_per_atom": 0, "magnetic_order": "none"}, "notes_on_the_results": {"notes": ["Aligned by the mean electrostatic potential, HSE06's valence-band top lies 0.59 eV below r²SCAN's, and its conduction-band bottom 0.28 eV above r²SCAN's, whose gap is 3.89 eV with the supercell's settings. These values leave out spin–orbit coupling, which hardly changes the ground state's gap. The chemical potentials are bounded by the crystal's competing phases, calculated in our DFT code with r²SCAN at 0 K, and by O₂ at 1000 K and 1 bar, with free energies from CODATA and the NIST-JANAF tables. Any lower form of its own formula is ignored.", "p-type limit: not settled, since a calculation gave no energy for Te on K (5+), which might pin first. The structures that did settle put it at 0.80 eV or more, counted from the valence-band top into the gap. With the Fermi level at that value, the TeO₃ vacancy (2+) and the O vacancy (2+) cost nothing. This is with chemical potentials, counted from the elements at 0 K, of −2.34 eV for K, −1.82 eV for Te and −1.10 eV for O, in equilibrium with O₂ gas at 1000 K and 1 bar.", "In that growth, with the Fermi level at the valence-band top, the formation energies, in the order in which the donors would pin it, are −1.60 eV for the TeO₃ vacancy (2+), −1.60 eV for the O vacancy (2+), −1.54 eV for Te on K (3+), 0.11 eV for the O vacancy (+, spin 1/2), 0.33 eV for interstitial K (+), 0.76 eV for Te on K (2+, spin 1/2), 3.27 eV for O on K (3+), 2.41 eV for O on K (2+, spin 1/2), 1.29 eV for the TeO₃ vacancy (+, spin 1/2), 2.60 eV for Te on O (2+), 2.06 eV for O on K (+) and 3.33 eV for Te on O (+, spin 1/2). Where a defect costs more at a greater charge, by these energies it never takes that charge with the Fermi level in the gap. For interstitial Te (6+), interstitial Te (4+), a lower form of O on K (3+), K on O (+) and K on O (3+) there is only a rough estimate from PBEsol, by which each would pin the Fermi level later. Around the TeO₃ vacancy (2+), its nearest K (at first 2.76 Å away) moves about 0.25 Å outwards, counted from where the ion's middle was.", "n-type limit: 0.79 eV, counted from the conduction-band bottom into the gap. With the Fermi level there, the K vacancy (−) and interstitial O (2−) cost nothing. This is in the growth that favours n-type doping most, with chemical potentials, counted from the elements at 0 K, of −1.45 eV for K, −0.77 eV for Te and −2.04 eV for O, in equilibrium with solid K₂Te from the Materials Project.", "In that growth, with the Fermi level at the conduction-band bottom, the formation energies, in the order in which the acceptors would pin it, are −0.79 eV for the K vacancy (−), −1.58 eV for interstitial O (2−), −1.98 eV for O on K (3−), −0.47 eV for O on K (2−, spin 1/2), −0.11 eV for the Te vacancy (4−), −0.03 eV for interstitial O (−, spin 1/2), 0.61 eV for the Te vacancy (3−, spin 1/2), 1.02 eV for K on Te (3−), 2.25 eV for O on Te (4−), 2.26 eV for Te on O (4−, spin 1), 1.39 eV for Te on O (2−), 2.39 eV for O on Te (3−, spin 1/2), 0.98 eV for O on K (−), 2.20 eV for K on Te (2−, spin 1/2), 1.72 eV for Te on O (−, spin 1/2), 3.61 eV for O on Te (2−) and 4.71 eV for O on Te (−, spin 1/2). Where a defect costs more at a greater charge, by these energies it never takes that charge with the Fermi level in the gap. For K on O (−) there is only a rough estimate from PBEsol, by which it would pin the Fermi level later. Around the K vacancy (−), its 6 nearest O (at first 2.83 Å away) move about 0.35 Å outwards.", "HSE06 often falls short in a gap this wide. DD-RSH-CAM, a hybrid whose exact exchange follows the crystal's screening in r²SCAN, puts the band edges 6.8 eV apart, by our DFT code and without spin–orbit coupling. In oxides that is often 0.5 eV or more too wide. With its edges in place of HSE06's, the same defects would give an n-type limit of 1.41 eV. In our tests on four oxides and nitrides, published n-type limits lay within about 0.2 eV of DD-RSH-CAM's, and three p-type ones between the two hybrids'.", "O on Te (2+), O on Te (+), Te on O (4+) and Te on O (3+) are left out, since each doesn't hold that charge here, and takes electrons from the valence band or from distant atoms. O on Te (6−), O on Te (5−), K on O (3−) and Te on O (3−) are left out, since each doesn't hold that charge here, and gives electrons to the conduction band or to distant atoms. Whether a defect holds a charge was tested only in PBEsol or r²SCAN, so a state that is left out might be held with the Fermi level between r²SCAN's band edge and HSE06's. A hole or an electron in a wide orbital that is made of a band's own states is taken to move with that band's edge from r²SCAN to HSE06. The formation energies above include that change, which is 0.59 eV for O on K (2+, spin 1/2) and 0.28 eV for Te on O (4−, spin 1).", "Another form of this crystal is 3 meV per atom lower, so this one may be unstable to a distortion that this supercell can't hold."]}, "run_times": {"this_property": ["Our DFT code, r²SCAN single point (12 atoms, 4×4×4 k-mesh): 8 s on 4 vCPUs (AMD EPYC).", "Our DFT code, HSE06 single point with band energies (12 atoms, 3×3×3 k-mesh, bands at 3 k-points): 43 s on 16 vCPUs (AMD EPYC).", "Our DFT code, r²SCAN single point with band energies (12 atoms, 81 k-points, bands at 4 k-points): 9 s on 4 vCPUs (AMD EPYC).", "Our DFT code, r²SCAN DFPT Γ-point phonons, permittivity and Born charges with their ground state (12 atoms, 4×4×4 k-mesh, further k-points of its own for the field's response): 24 s on 16 vCPUs (AMD EPYC).", "pydefect, finite-size charge corrections, 119 runs: 2 to 5 s each on 4 vCPUs, summing to 4.5 min.", "Our DFT code, r²SCAN DFPT permittivity and Born charges with their ground state (12 atoms, 4×4×4 k-mesh, further k-points of its own for the field's response): 9 s on 16 vCPUs (AMD EPYC).", "Our DFT code, RPA@r²SCAN dielectric matrix at one q-point with its ground state (12 atoms, 3 k-points, 1,008 empty bands, 150 eV screening cutoff): 19 s on 16 vCPUs (Intel Xeon).", "Our DFT code, DD-RSH-CAM single point (12 atoms, 3×3×3 k-mesh): 51 s on 16 vCPUs (Intel Xeon).", "Our DFT code, DD-RSH-CAM's screened stand-in single point with band energies (12 atoms, 3×3×3 k-mesh, bands at 3 k-points): 97 s on 16 vCPUs (Intel Xeon).", "Its runs, timed or not, include those on the perfect crystal, and any on an element, but not those behind its hull of competing phases."]}}